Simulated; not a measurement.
{"property": "core-level binding energies and their shifts (XPS)", "surface": "bare β-Si₃N₄(0001)", "species": "ZrCp(NMe2)3 ((cyclopentadienyl)tris(dimethylamido)zirconium), adsorbed whole. Its Zr is bonded to 3 N of the surface; 3 of its N are each bonded to 1 Si of the surface. Within the adsorbate 4 Zr–C bonds opened.", "structure_from": "r²SCAN+rVV10 in our DFT code relaxed it, after a search with a learned potential. It's the lowest structure found in which the adsorbate stays whole, and its reactions, which may lead lower, weren't searched for. In that functional it lies at -7.69 eV from the clean slab and the free adsorbate.", "series": ["Core levels after adsorption of compounds of Zr on bare β-Si₃N₄(0001), changing the ligands", "Core levels after adsorption of ZrCp(NMe2)3 on β-Si₃N₄(0001), changing how the surface is ended"], "slab": "The slab was cut from the bulk crystal, with five atomic planes. Its lowest layers are held at the bulk's places, and their cut bonds are capped with H. Its top was annealed with the learned potential PET-MAD-S 1.6, and r²SCAN+rVV10 then chose among several forms. Here its cell has 45 Si, 63 N, 41 H, Zr and 11 C in all, on 1.50 nm², which makes 0.67 of the added species per nm². This is the cleaved face, whose threefold Si and twofold N atoms have states in the gap. The crystal's own narrow channels run straight through the slab, to its held back. The clean face is metastable, as a rearranged form of a slab of 123 atoms lies about 1.5 eV lower in r²SCAN+rVV10.", "definition": "A binding energy is the energy that takes one electron out of that atom's core shell, with the other electrons relaxed and the nuclei held, as in the main line of an X-ray photoelectron spectrum (XPS). It counts from the clean face's vacuum level, with the substrate's own lines held where they are on the clean face, as spectra are aligned in practice. A measured spectrum counts from the sample's Fermi level, and so lies several eV lower, so it's the distances between the lines here, the substrate's included, that compare with one. A shift is this line less the other, so that a positive one is a higher binding energy. Its initial-state part is the change in the depth of the shell's Kohn–Sham level without a hole, and its final-state part is the rest, which is negative where the hole is better screened. Satellites, multiplets and vibrations are left out.", "method": "Plane-wave PAW DFT in VASP 6.6.1, in r²SCAN, HSE06 and PBEsol, all on that one structure, with a cutoff of 450 eV, real-space projectors, Gaussian smearing of 0.05 eV, the Γ point, and the Coulomb kernel cut off across the vacuum. The PAW files are Si_GW, N_GW, H, Zr_sv and C. Each energy is the difference of two self-consistent total energies, with and without the hole (ΔSCF). The hole is spherical and has no spin, and the rest of the core is frozen. The runs have no spin. The electron leaves the slab. Our own classical correction turns the thin slab, with a hole in every cell, into a thick solid with one hole. It treats the hole as a charge in a layered dielectric (after Komsa and Pasquarello, Phys. Rev. Lett. 110, 095505, 2013), whose permittivity is the slab's own answer to a field in r²SCAN. With a hole the bands' fillings are held, with few or no empty bands, so VASP's warnings of too few bands and of their order are expected. The energy is minimised until a step gains under 3 meV, or for at most 16 steps (twice, if those still gain over 30), in PBEsol from the ground state's orbitals, and then in each other functional from the last one's. That aims at the state which grows out of the ground state, though where the hole pulls an empty level down, electrons can drift into it. Charges are Bader's, from critic2, and count the hole's own. They're only a rough guide to a shift, since a hole makes its atom's basin swell, and the border between two atoms of one element moves easily. So a species' gain of Bader electrons overstates what the hole draws from the slab, most of all where its atom is bonded to the surface. A bond here is a distance within about 0.4 Å of the sum of two covalent radii.", "scale": "The calculation gives only differences, so each functional is made to match one measured line of each element, which no shift depends on: Zr 3d5/2 at 178.8 eV from the Fermi level in zirconium (as given by the X-Ray Data Booklet), with HSE06 made to match r²SCAN on ZrCl4 gas instead; N 1s at 405.52 eV in NH3 gas (as given by Jana and Herbert, 2023); C 1s at 290.84 eV in CH4 gas (as given by Wang and Chong, 2025); Si 2p3/2 at 107.1 eV in SiH4 gas (our estimate from the 107.3 eV that Ozaki et al., 2016 give for Si 2p, which we take for the doublet's centre). ", "known_errors": "Our lab check was on OH, water and small molecules on oxides, half of them on TiO₂. r²SCAN missed 14 measured shifts between two lines of one element in one sample by 0.30 eV on average, or 11% of their mean size (HSE06 by 0.31 eV and PBEsol by 0.29 eV), and by 1.1 at most, and had the right sign in 14 of the 14 of 0.2 eV or more. It missed 4 distances between lines of unlike elements by 0.34 eV on average, or 0.16% (HSE06 by 0.26 eV and PBEsol by 0.53 eV), and by 0.5 at most. That met our own marks. It had no case like this one, with such a species on this sort of substrate, so these values' errors may be larger. A transition metal's own line in a compound is less sure: r²SCAN missed 6 measured shifts of Ti, Cr, Fe and Co between gases by 0.45 eV on average, or 18% (HSE06 by 0.30 eV). The scale of Zr is set in a metallic crystal, and carries over to other materials less well. On such scales r²SCAN's binding energies of gases were off from measurements by -0.1 to +0.1 eV for Sn, -1.2 to -0.3 eV for Ti, -1.1 to -0.3 eV for Cr, +0.3 to +0.4 eV for Fe and +0.2 to +0.9 eV for Co (at most 0.3%), and no other element was tested. A distance between such a line and another element's has that error too, and shifts between like compounds should be surer. On the molecules by which we chose the PAW files, r²SCAN's shifts differed on average from those of all-electron PySCF, whose whole core relaxes, by 0.05 eV for Zr (2%; 4 molecules; 0.05 eV in the final-state part alone), 0.04 eV for N (1%; 8 molecules; 0.02 eV in the final-state part alone), 0.05 eV for C (1%; 10 molecules; 0.03 eV in the final-state part alone) and 0.18 eV for Si (7%; 6 molecules; 0.11 eV in the final-state part alone). In tests on a few insulators and semiconductors, a line moved by 0.03 eV on average and 0.16 at most with the holes twice as far apart, at the same coverage (21 holes, in PBEsol); by 0.03 eV on average and 0.10 at most with a thicker slab (9 holes, in PBEsol); by 0.01 eV on average and 0.08 at most with a finer k-mesh (15 holes, in PBEsol); by 0.03 eV on average and 0.13 at most with a cutoff of 600 eV and exact projectors (9 holes, in r²SCAN). Between our thin slabs of one compound, the distance of the substrate's own lines from each other varies by up to about 0.4 eV (0.7 in SrTiO₃). No shift of a surface species from a free molecule was checked against measurements, and such a one also has the error of the face's vacuum level. The lines are for this coverage, and include the field of the species in the other cells. In three PBEsol tests outside metals, a quarter of the coverage moved a line by 0.14 to 0.37 eV, or 14 to 27% of the species' change to the vacuum level. A line also depends on its structure: bonds 0.02 Å shorter moved one molecule's Hf 4f by 0.22 eV.", "doubts_on_the_structure": ["It counts as whole, but has 4 Zr–C and 1 Zr–N bonds stretched by over 18%, and so has gone part of the way to a reaction."], "substrate": {"about": "Its own lines are of a hole on one atom near the clean slab's middle, which is only 3 Å under its outermost atoms, moved by their initial-state shifts to the mean of that element's atoms there.", "binding_energy_eV": {"Si 2p3/2": {"r²SCAN": 106.81, "HSE06": 106.81, "PBEsol": 106.73}, "N 1s": {"r²SCAN": 402.64, "HSE06": 402.66, "PBEsol": 402.81}}, "standard_deviation_of_those_atoms'_levels_in_r²SCAN_eV": {"Si": 0.15, "N": 0.25}, "electronic_permittivity_in_the_slab's_middle_in_r²SCAN": 4.2, "change_of_the_vacuum_level_from_the_clean_face's_in_r²SCAN_eV": -0.62}, "lines": [{"line": "Zr 3d5/2", "atom": "Zr1", "which_is": "Zr in ZrCp(NMe2)3, bonded to 3 N and C, and to 3 N of the surface", "atoms_like_it_with_itself": 1, "bond_lengths_ang": {"N": [2.36, 2.4, 2.45], "C": [2.54], "surface N": [2.31, 2.32, 2.39]}, "height_over_the_clean_face's_outermost_heavy_atom_ang": 1.0, "doubt": "Its energy was slow to settle, probably as electrons drifted into a level that the hole pulls down. So every functional's value may include some or all of that transfer, and a measured line may be split, or lie higher. ", "binding_energy_eV": {"r²SCAN": 187.16, "HSE06": 187.2, "PBEsol": 186.82}, "shifts": [{"from": "free ZrCp(NMe2)3's Zr bonded to 3 N and 5 C", "eV": {"r²SCAN": 1.7, "HSE06": 1.8, "PBEsol": 1.63}, "initial-state_part_in_r²SCAN_eV": 3.05, "final-state_part_in_r²SCAN_eV": -1.35}], "in_r²SCAN": {"bader_charge_without_and_with_the_hole_e": [2.4, 2.22], "species'_gain_of_bader_electrons_with_the_hole": 0.57, "correction_for_the_hole's_images_already_included_eV": 2.21}}, {"line": "N 1s", "atom": "N2", "which_is": "N in ZrCp(NMe2)3, bonded to 2 C and Zr, and to Si of the surface", "atoms_like_it_with_itself": 3, "bond_lengths_ang": {"C": [1.48, 1.49], "Zr": [2.4], "surface Si": [1.8]}, "height_over_the_clean_face's_outermost_heavy_atom_ang": 1.4, "binding_energy_eV": {"r²SCAN": 404.63, "HSE06": 404.7, "PBEsol": 404.77}, "shifts": [{"from": "the substrate's own line", "eV": {"r²SCAN": 1.99, "HSE06": 2.04, "PBEsol": 1.95}, "initial-state_part_in_r²SCAN_eV": 1.82, "final-state_part_in_r²SCAN_eV": 0.17}, {"from": "free ZrCp(NMe2)3's N bonded to 2 C and Zr (the mean of 3 such atoms, at 402.79 eV in r²SCAN, which lie from 402.59 to 402.92)", "eV": {"r²SCAN": 1.83, "HSE06": 1.89, "PBEsol": 1.78}, "initial-state_part_in_r²SCAN_eV": 2.71, "final-state_part_in_r²SCAN_eV": -0.88}], "in_r²SCAN": {"bader_charge_without_and_with_the_hole_e": [-1.51, -1.32], "species'_gain_of_bader_electrons_with_the_hole": 0.23, "range_of_the_like_atoms'_initial-state_shifts_from_this_one_eV": [-0.12, 0.01], "correction_for_the_hole's_images_already_included_eV": 2.18}}, {"line": "C 1s", "atom": "C3", "which_is": "C in ZrCp(NMe2)3, bonded to 3 H and N", "atoms_like_it_with_itself": 4, "bond_lengths_ang": {"H": [1.08, 1.09, 1.09], "N": [1.48]}, "height_over_the_clean_face's_outermost_heavy_atom_ang": 1.8, "binding_energy_eV": {"r²SCAN": 290.67, "HSE06": 290.7, "PBEsol": 290.63}, "shifts": [{"from": "free ZrCp(NMe2)3's C bonded to 3 H and N", "eV": {"r²SCAN": -0.14, "HSE06": -0.11, "PBEsol": -0.17}, "initial-state_part_in_r²SCAN_eV": 0.98, "final-state_part_in_r²SCAN_eV": -1.12}], "in_r²SCAN": {"bader_charge_without_and_with_the_hole_e": [0.27, -0.8], "species'_gain_of_bader_electrons_with_the_hole": 0.15, "range_of_the_like_atoms'_initial-state_shifts_from_this_one_eV": [-0.19, 0.13], "correction_for_the_hole's_images_already_included_eV": 2.22}}, {"line": "C 1s", "atom": "C4", "which_is": "C in ZrCp(NMe2)3, bonded to 3 H and N", "atoms_like_it_with_itself": 2, "bond_lengths_ang": {"H": [1.09, 1.09, 1.09], "N": [1.49]}, "height_over_the_clean_face's_outermost_heavy_atom_ang": 2.4, "binding_energy_eV": {"r²SCAN": 291.18, "HSE06": 291.21, "PBEsol": 291.13}, "shifts": [{"from": "free ZrCp(NMe2)3's C bonded to 3 H and N", "eV": {"r²SCAN": 0.37, "HSE06": 0.4, "PBEsol": 0.33}, "initial-state_part_in_r²SCAN_eV": 1.47, "final-state_part_in_r²SCAN_eV": -1.1}], "in_r²SCAN": {"bader_charge_without_and_with_the_hole_e": [0.3, -0.8], "species'_gain_of_bader_electrons_with_the_hole": 0.18, "correction_for_the_hole's_images_already_included_eV": 2.27}}, {"line": "C 1s", "atom": "C5", "which_is": "C in ZrCp(NMe2)3, bonded to H, 2 C and Zr", "atoms_like_it_with_itself": 1, "bond_lengths_ang": {"H": [1.1], "C": [1.47, 1.47], "Zr": [2.54]}, "height_over_the_clean_face's_outermost_heavy_atom_ang": 3.5, "binding_energy_eV": {"r²SCAN": 289.18, "HSE06": 289.23, "PBEsol": 289.32}, "shifts": [{"from": "free ZrCp(NMe2)3's C bonded to H, 2 C and Zr", "eV": {"r²SCAN": -0.63, "HSE06": -0.71, "PBEsol": -0.56}, "initial-state_part_in_r²SCAN_eV": 0.45, "final-state_part_in_r²SCAN_eV": -1.08}], "in_r²SCAN": {"bader_charge_without_and_with_the_hole_e": [-0.35, -1.26], "species'_gain_of_bader_electrons_with_the_hole": 0.26, "correction_for_the_hole's_images_already_included_eV": 2.43}}, {"line": "C 1s", "atom": "C6", "which_is": "C in ZrCp(NMe2)3, bonded to H and 2 C", "atoms_like_it_with_itself": 4, "bond_lengths_ang": {"H": [1.08], "C": [1.37, 1.43]}, "height_over_the_clean_face's_outermost_heavy_atom_ang": 5.3, "binding_energy_eV": {"r²SCAN": 289.04, "HSE06": 289.1, "PBEsol": 289.12}, "shifts": [{"from": "free ZrCp(NMe2)3's C bonded to H, 2 C and Zr", "eV": {"r²SCAN": -0.8, "HSE06": -0.85, "PBEsol": -0.78}, "initial-state_part_in_r²SCAN_eV": 0.06, "final-state_part_in_r²SCAN_eV": -0.86}], "in_r²SCAN": {"bader_charge_without_and_with_the_hole_e": [0.02, -1.23], "species'_gain_of_bader_electrons_with_the_hole": 0.23, "range_of_the_like_atoms'_initial-state_shifts_from_this_one_eV": [-0.01, 0.15], "correction_for_the_hole's_images_already_included_eV": 2.53}}, {"line": "Si 2p3/2", "atom": "Si7", "which_is": "surface Si bonded to 3 N, and to N of the species", "atoms_like_it_with_itself": 3, "bond_lengths_ang": {"N": [1.69, 1.73, 1.78], "species N": [1.78]}, "height_over_the_clean_face's_outermost_heavy_atom_ang": -0.3, "binding_energy_eV": {"r²SCAN": 107.03, "HSE06": 107.07, "PBEsol": 106.94}, "shifts": [{"from": "the substrate's own line", "eV": {"r²SCAN": 0.22, "HSE06": 0.26, "PBEsol": 0.21}, "initial-state_part_in_r²SCAN_eV": 0.3, "final-state_part_in_r²SCAN_eV": -0.08}], "in_r²SCAN": {"bader_charge_without_and_with_the_hole_e": [3.05, 2.94], "range_of_the_like_atoms'_initial-state_shifts_from_this_one_eV": [-0.01, 0.08], "correction_for_the_hole's_images_already_included_eV": 2.06}}, {"line": "N 1s", "atom": "N8", "which_is": "surface N bonded to 2 Si, and to Zr of the species", "atoms_like_it_with_itself": 3, "bond_lengths_ang": {"Si": [1.69, 1.73], "species Zr": [2.32]}, "height_over_the_clean_face's_outermost_heavy_atom_ang": -0.3, "binding_energy_eV": {"r²SCAN": 401.96, "HSE06": 402.01, "PBEsol": 402.18}, "shifts": [{"from": "the substrate's own line", "eV": {"r²SCAN": -0.68, "HSE06": -0.65, "PBEsol": -0.63}, "initial-state_part_in_r²SCAN_eV": -0.31, "final-state_part_in_r²SCAN_eV": -0.37}], "in_r²SCAN": {"bader_charge_without_and_with_the_hole_e": [-2.14, -1.64], "range_of_the_like_atoms'_initial-state_shifts_from_this_one_eV": [-0.18, 0.03], "correction_for_the_hole's_images_already_included_eV": 2.06}}], "agreement_of_the_functionals": {"shifts_whose_sign_they_agree_on": 9, "shifts_whose_sign_they_disagree_on": 0, "their_mean_span": "0.09 eV, or 10% of the shifts' mean size"}, "clean_face's_top_atoms'_binding_energies_in_r²SCAN_eV": ["N bonded to 3 Si, 0.0 Å deep: 404.16", "Si bonded to 3 N, 0.5 Å deep: 107.24", "N bonded to 2 Si, 0.2 Å deep: 401.74", "Si bonded to 4 N, 1.6 Å deep: 106.64", "N bonded to 3 Si, 1.7 Å deep: 402.12", "N bonded to 3 Si, 1.7 Å deep: 402.98"], "structure": {"about": "In Å, with z along the outward normal. The atoms with lines are numbered, and the rest of the species and the slab's nearest atoms follow.", "cell_ang": [[13.158, 0.0, 0.0], [-6.579, 11.395, 0.0], [0.0, 0.0, 24.0]], "atoms": ["Zr1 0.00 0.00 0.00", "N2 0.42 -2.33 0.35", "C3 -0.75 -3.16 0.75", "C4 1.79 2.48 1.36", "C5 0.08 0.05 2.54", "C6 -1.22 0.94 4.24", "Si7 -2.63 0.20 -1.27", "N8 -1.57 -1.12 -1.28", "C -0.51 -1.02 3.35", "C -1.30 -0.48 4.33", "C -0.37 1.27 3.22", "H -0.36 -2.08 3.23", "H -1.88 -1.04 5.05", "H -1.73 1.65 4.89", "H -0.10 2.28 2.97", "H 1.15 -0.04 2.34", "C 1.53 -2.55 1.33", "H 1.24 -2.21 2.32", "H 1.78 -3.61 1.38", "H 2.42 -2.00 1.02", "H -0.41 -4.15 1.07", "H -1.43 -3.29 -0.07", "H -1.27 -2.67 1.58", "N 1.97 1.42 0.34", "C 3.23 0.73 0.71", "H 1.81 2.02 2.35", "H 2.60 3.21 1.30", "H 0.84 3.01 1.22", "H 4.02 1.47 0.86", "H 3.07 0.19 1.65", "H 3.56 0.04 -0.06", "C -2.88 0.07 1.36", "N -2.17 0.87 0.32", "C -2.29 2.30 0.71", "H -3.94 0.33 1.36", "H -2.45 0.30 2.33", "H -2.78 -1.00 1.16", "H -3.34 2.53 0.92", "H -1.71 2.45 1.61", "H -1.95 2.96 -0.08", "Si -1.41 -2.17 -2.65", "N -2.28 1.06 -2.73", "N -4.39 -0.06 -1.10", "Si 1.59 2.16 -1.26", "Si 1.19 -2.42 -1.27", "N -0.08 1.92 -1.28", "N 1.80 -0.86 -1.30", "N 4.69 2.43 -1.27", "N -4.42 2.77 -1.28", "N 2.23 3.82 -1.10", "N 2.28 -3.83 -1.10", "N -0.15 -5.28 -1.27", "N -2.09 3.74 -2.60", "N -2.15 -3.76 -2.60", "N 4.37 -0.05 -2.61", "N 0.27 -2.58 -2.73", "Si 2.63 -0.21 -2.66", "Si -1.08 2.31 -2.64", "Si -5.21 1.40 -1.53", "N -1.88 -1.38 -4.16", "Si -2.63 0.19 -4.18", "N 2.16 1.45 -2.74", "Si -5.25 -1.47 -1.52", "Si 3.90 3.80 -1.53"]}, "run_times": ["the ground state of a slab in VASP, in PBEsol and then r²SCAN and then HSE06, with its answer to a field (161 atoms): 1,615 s on 16 vCPUs (Intel Xeon).", "a core hole of a slab in VASP, in PBEsol and then r²SCAN and then HSE06, 8 runs (161 atoms): 861 to 1,228 s each on 16 vCPUs (AMD EPYC, Intel Xeon)."]}